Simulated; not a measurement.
{"material": "amorphous SiO₂/largely crystalline HfO₂ with an oxide layer of 50% Ba and 50% Sc", "family": "dipole layers between amorphous silica and largely crystalline hafnia", "design": {"dopant": "Sc", "codopant": "Ba", "share": 50}, "added_cations_1e14_per_cm2": {"Ba": 3.63, "Sc": 3.63}, "method": "Learned potentials made this structure. NEP89 quenched the two films, and PET-MAD relaxed them, and then, with every mass set to 25 u, melted the middle of the stack at 5000 K, held it at 3200 K for 4.5 ps, cooled it to 1400 K in 9 ps and then to 100 K, and relaxed it. r²SCAN at 500 eV (PAW, Γ point, dipole correction) then relaxed it for up to 12 steps, towards 0.12 eV/Å. Atoms tagged 0 stayed where the potentials put them, and those tagged 2 moved as one body. The undoped stacks' and crystalline oxides' values were calculated beforehand in the DFT code, with the same PAW files. A threshold shift is the vacuum step of a blank, which is the same stack with a layer of HfO₂, less this stack's.", "check_against_measurements": "This method missed its check: for six elements, differences between mean shifts were 0.32 V off, where 0.25 was allowed and predicting no change gives 0.44. That supports a large change's direction, and not its size. The other quantities are unchecked. No measured shift was compared for Ba. Measured with Sc alone, in other stacks: −0.05 V for a whole film of its oxide, with fixed charge taken out (Adachi et al., ECS Transactions 11(4), 157, 2007).", "limits": "There is no silicon channel, gate metal or fixed charge, and the layer was put at the interface by hand. The potentials have no explicit long-range electrostatics. PET-MAD's energies favour large dipoles more than r²SCAN's do, so it probably exaggerates differences between layers. The slab's free faces can set its gap. The melt's height is fixed by an assumed volume for each oxide, which the added thickness mostly repeats.", "note": "This is one small glass. Its step scatters from glass to glass by 0.6 to 1.2 V, depending on the layer, so only the mean of many is a prediction. A state's shares are as the DFT code divides it among the atoms, and another division would give other shares.", "zero_of_the_shifts": "The blank only adds HfO₂ to HfO₂, which should shift nothing, yet its vacuum step lies 0.26 ± 0.05 V from that of the stack with no layer, for an unknown cause. So the zero of these shifts is unsure by about that much, and those from the blank were mostly more negative than the measured ones.", "threshold_shift_of_all_cells_V": {"mean": -0.88, "standard_error": 0.081, "cells": 128, "mean_from_the_stack_with_no_layer": -0.615}, "r2SCAN": {"vacuum_step_hafnia_less_silica_eV": -1.076, "slab_gap_eV": 4.298, "highest_filled_state_shares": {"O": 0.92, "Si": 0.04, "Hf": 0.0, "Sc": 0.0, "Ba": 0.04}, "lowest_empty_state_shares": {"O": 0.39, "Si": 0.0, "Hf": 0.6, "Sc": 0.0, "Ba": 0.0}, "threshold_shift_V": -0.604, "largest_force_left_eV_per_angstrom": 0.039, "dopants": {"Ba": {"effective_coordination_number": 4.78, "oxygen_bond_angstrom": 2.621, "share_of_its_oxygens_on_Si": 0.65, "share_of_its_oxygens_on_Hf": 0.3}, "Sc": {"effective_coordination_number": 4.54, "oxygen_bond_angstrom": 2.041, "share_of_its_oxygens_on_Si": 0.27, "share_of_its_oxygens_on_Hf": 0.67}}, "Si_O_Si_bridges": 43, "oxygens_on_one_Si": 10, "O_O_bonds": 0}, "structure_from_the_learned_potentials": {"cell_angstrom": [10.5, 10.5, 29.0], "elements": "O O Si O O Si O Si Si O O O Si O O O O O O O O O O Si O O O O O Si Si O Si Si O O O O Si O O O O Si Si O Si Si Si O O Si Si O Si O O O Si O O O Si O Si O O Si O O O Si O O Hf O O O Hf O Hf O O O O O O Hf O O Hf O O O O O Hf O Hf O Hf O Hf O Hf Hf O Hf Hf Hf O Hf O O Hf O O Hf O Hf O Hf O O O O O O O O Hf Hf O Hf O O O O Hf O Hf O O O O Sc O O Ba O O O O O Sc Sc O Sc Ba Ba Ba O", "tags": "101110010000011110111100011001100101111000100010100000101101001000011010121221211211122112111121122211222212222121212122112212211112111222211212111111111111111111", "positions_angstrom": [[6.408, 7.177, 10.881], [4.267, 9.809, 8.625], [1.802, 1.041, 13.559], [9.696, 3.561, 13.858], [0.62, 1.758, 12.687], [1.011, 0.326, 6.578], [6.202, 9.382, 6.704], [7.96, 9.098, 12.963], [4.406, 6.244, 7.046], [1.91, 1.123, 5.476], [3.037, 5.492, 7.437], [6.726, 3.792, 5.017], [10.164, 8.204, 6.465], [1.035, 6.364, 9.915], [9.25, 8.461, 13.673], [2.699, 1.11, 9.936], [8.792, 2.843, 11.478], [7.624, 4.59, 7.435], [2.422, 9.103, 10.34], [6.689, 8.019, 13.322], [2.692, 2.199, 14.346], [2.828, 0.17, 12.605], [8.337, 10.475, 7.695], [10.288, 6.881, 9.006], [7.386, 8.302, 8.743], [1.898, 4.004, 9.2], [8.045, 9.112, 11.318], [5.408, 3.419, 7.298], [9.9, 5.67, 8.0], [2.854, 9.125, 11.909], [5.56, 7.537, 12.234], [10.489, 1.35, 7.283], [3.357, 1.663, 6.003], [1.537, 4.944, 10.517], [8.288, 2.269, 6.363], [0.518, 4.165, 11.497], [1.919, 8.168, 12.755], [2.942, 5.145, 11.309], [7.735, 7.912, 10.264], [9.252, 4.658, 5.513], [2.946, 2.609, 7.284], [0.332, 9.541, 5.852], [4.472, 8.749, 12.026], [2.288, 4.052, 7.612], [7.985, 3.82, 6.044], [8.599, 2.178, 8.999], [7.694, 2.541, 10.306], [4.647, 9.438, 7.084], [2.769, 10.239, 9.198], [0.233, 6.815, 5.83], [1.908, 10.267, 7.802], [6.268, 4.406, 8.288], [8.918, 1.454, 7.601], [4.84, 5.424, 5.68], [2.875, 3.654, 15.148], [10.433, 8.205, 8.079], [3.189, 9.342, 18.296], [6.739, 3.873, 9.732], [7.622, 9.087, 7.358], [9.085, 7.027, 10.101], [4.16, 0.255, 6.23], [5.475, 5.844, 8.255], [10.136, 3.089, 12.386], [4.175, 7.852, 6.836], [10.364, 5.351, 6.468], [8.543, 8.26, 6.305], [1.026, 4.237, 6.611], [3.878, 4.917, 12.664], [4.828, 6.233, 12.808], [4.233, 2.712, 5.086], [6.545, 1.571, 10.788], [5.255, 3.833, 5.702], [5.548, 5.943, 18.265], [6.693, 0.776, 23.923], [6.762, 2.66, 19.88], [6.696, 4.276, 23.933], [1.442, 0.774, 23.924], [5.854, 0.761, 20.245], [2.737, 9.517, 23.555], [9.65, 1.117, 16.458], [1.724, 6.008, 19.794], [9.463, 2.524, 22.164], [2.986, 0.696, 20.028], [9.117, 4.068, 16.714], [8.35, 5.984, 18.347], [9.135, 7.776, 23.976], [6.741, 6.023, 21.971], [4.239, 4.221, 18.247], [8.449, 2.246, 18.901], [6.738, 9.526, 21.966], [9.432, 7.712, 18.564], [0.402, 0.765, 20.285], [2.868, 7.664, 20.106], [0.375, 6.07, 18.189], [6.742, 2.532, 21.969], [8.021, 7.718, 20.046], [9.456, 4.21, 18.704], [1.49, 6.02, 21.971], [2.74, 2.52, 23.557], [6.694, 7.777, 23.925], [6.855, 9.388, 19.866], [5.491, 4.26, 20.254], [7.989, 9.523, 23.55], [4.21, 9.519, 22.164], [0.076, 0.774, 22.45], [7.99, 2.522, 23.554], [8.534, 9.877, 18.831], [7.99, 6.023, 23.556], [2.739, 6.018, 23.559], [0.075, 7.773, 22.45], [3.883, 7.77, 23.982], [2.165, 9.879, 16.531], [3.888, 4.268, 23.983], [0.338, 7.866, 20.193], [5.324, 7.77, 22.454], [5.548, 7.746, 20.307], [4.212, 6.02, 22.171], [9.863, 0.884, 18.423], [1.442, 7.77, 23.926], [0.079, 4.273, 22.454], [1.492, 3.975, 15.949], [1.82, 9.471, 19.874], [9.134, 0.77, 23.975], [9.461, 9.524, 22.158], [5.733, 9.46, 18.228], [3.882, 0.765, 23.977], [1.492, 2.53, 21.97], [0.758, 9.815, 18.066], [2.867, 4.314, 19.88], [1.288, 10.48, 14.702], [4.358, 0.764, 18.416], [5.329, 4.272, 22.458], [0.331, 4.351, 20.308], [1.825, 2.516, 19.835], [0.457, 2.665, 18.344], [4.215, 2.523, 22.17], [1.488, 9.521, 21.968], [9.138, 4.271, 23.977], [5.324, 0.77, 22.452], [9.028, 8.126, 16.714], [6.875, 5.99, 19.806], [1.445, 4.273, 23.932], [7.52, 10.48, 13.62], [9.462, 6.023, 22.167], [4.076, 3.888, 16.195], [0.653, 8.177, 14.234], [2.952, 4.834, 14.003], [5.626, 2.499, 18.233], [4.249, 2.785, 10.056], [8.009, 4.313, 20.142], [2.077, 8.052, 15.907], [2.991, 6.027, 18.003], [4.692, 3.57, 12.473], [0.276, 6.403, 14.952], [4.312, 7.636, 18.667], [10.216, 2.916, 15.71], [3.849, 0.426, 16.475], [1.488, 6.075, 16.417], [7.566, 10.055, 16.169], [8.342, 6.1, 15.268], [5.426, 1.194, 13.039], [3.131, 2.424, 18.284]]}, "structure_after_r2SCAN": {"cell_angstrom": [10.5, 10.5, 29.0], "elements": "O O Si O O Si O Si Si O O O Si O O O O O O O O O O Si O O O O O Si Si O Si Si O O O O Si O O O O Si Si O Si Si Si O O Si Si O Si O O O Si O O O Si O Si O O Si O O O Si O O Hf O O O Hf O Hf O O O O O O Hf O O Hf O O O O O Hf O Hf O Hf O Hf O Hf Hf O Hf Hf Hf O Hf O O Hf O O Hf O Hf O Hf O O O O O O O O Hf Hf O Hf O O O O Hf O Hf O O O O Sc O O Ba O O O O O Sc Sc O Sc Ba Ba Ba O", "tags": "101110010000011110111100011001100101111000100010100000101101001000011010121221211211122112111121122211222212222121212122112212211112111222211212111111111111111111", "positions_angstrom": [[6.435, 7.124, 10.873], [4.267, 9.809, 8.625], [1.721, 0.99, 13.376], [9.715, 3.48, 13.78], [0.571, 1.695, 12.464], [1.011, 0.326, 6.578], [6.202, 9.382, 6.704], [7.904, 9.174, 12.843], [4.406, 6.244, 7.046], [1.91, 1.123, 5.476], [3.037, 5.492, 7.437], [6.726, 3.792, 5.017], [10.164, 8.204, 6.465], [1.05, 6.368, 9.889], [9.174, 8.48, 13.511], [2.702, 1.09, 9.944], [8.752, 2.896, 11.431], [7.624, 4.59, 7.435], [2.367, 9.059, 10.25], [6.622, 8.116, 13.255], [2.618, 2.169, 14.115], [2.781, 0.085, 12.506], [8.337, 10.475, 7.695], [10.288, 6.881, 9.006], [7.386, 8.302, 8.743], [1.89, 3.986, 9.187], [7.991, 9.16, 11.212], [5.408, 3.419, 7.298], [9.9, 5.67, 8.0], [2.816, 9.054, 11.808], [5.536, 7.544, 12.172], [10.489, 1.35, 7.283], [3.357, 1.663, 6.003], [1.541, 4.944, 10.488], [8.288, 2.269, 6.363], [0.515, 4.174, 11.458], [1.899, 8.065, 12.628], [2.971, 5.134, 11.237], [7.733, 7.894, 10.242], [9.252, 4.658, 5.513], [2.946, 2.609, 7.284], [0.332, 9.541, 5.852], [4.437, 8.714, 11.891], [2.288, 4.052, 7.612], [7.985, 3.82, 6.044], [8.599, 2.178, 8.999], [7.66, 2.532, 10.287], [4.647, 9.438, 7.084], [2.765, 10.231, 9.183], [0.233, 6.815, 5.83], [1.908, 10.267, 7.802], [6.268, 4.406, 8.288], [8.918, 1.454, 7.601], [4.84, 5.424, 5.68], [2.801, 3.59, 14.966], [10.433, 8.205, 8.079], [3.038, 9.26, 18.054], [6.728, 3.873, 9.726], [7.622, 9.087, 7.358], [9.091, 7.017, 10.11], [4.16, 0.255, 6.23], [5.475, 5.844, 8.255], [10.126, 3.063, 12.293], [4.175, 7.852, 6.836], [10.364, 5.351, 6.468], [8.543, 8.26, 6.305], [1.026, 4.237, 6.611], [3.874, 4.936, 12.611], [4.816, 6.252, 12.793], [4.233, 2.712, 5.086], [6.506, 1.565, 10.765], [5.255, 3.833, 5.702], [5.375, 5.844, 17.994], [6.509, 0.663, 23.636], [6.591, 2.538, 19.607], [6.512, 4.162, 23.646], [1.258, 0.661, 23.637], [5.661, 0.639, 19.957], [2.554, 9.403, 23.268], [9.427, 0.96, 16.218], [1.548, 5.898, 19.513], [9.279, 2.411, 21.877], [2.804, 0.601, 19.761], [8.955, 3.925, 16.472], [8.178, 5.843, 18.084], [8.951, 7.663, 23.689], [6.557, 5.909, 21.685], [4.087, 4.116, 18.02], [8.29, 2.118, 18.674], [6.554, 9.413, 21.679], [9.256, 7.566, 18.288], [0.222, 0.659, 20.007], [2.689, 7.551, 19.826], [0.21, 5.966, 17.91], [6.558, 2.419, 21.683], [7.838, 7.596, 19.764], [9.263, 4.078, 18.45], [1.306, 5.907, 21.685], [2.556, 2.407, 23.27], [6.51, 7.664, 23.638], [6.671, 9.263, 19.588], [5.302, 4.138, 19.959], [7.806, 9.409, 23.263], [4.026, 9.405, 21.877], [-0.108, 0.661, 22.163], [7.806, 2.409, 23.267], [8.351, 9.743, 18.558], [7.806, 5.91, 23.27], [2.555, 5.904, 23.272], [-0.109, 7.66, 22.164], [3.699, 7.657, 23.695], [2.043, 9.778, 16.293], [3.704, 4.155, 23.697], [0.16, 7.756, 19.915], [5.14, 7.657, 22.167], [5.365, 7.637, 20.024], [4.028, 5.907, 21.884], [9.673, 0.735, 18.16], [1.258, 7.656, 23.64], [-0.105, 4.16, 22.167], [1.429, 3.881, 15.78], [1.646, 9.365, 19.605], [8.951, 0.657, 23.688], [9.278, 9.411, 21.871], [5.569, 9.335, 17.945], [3.699, 0.652, 23.69], [1.308, 2.417, 21.683], [0.603, 9.709, 17.794], [2.682, 4.197, 19.61], [1.155, 10.475, 14.526], [4.201, 0.67, 18.165], [5.145, 4.159, 22.171], [0.156, 4.217, 20.014], [1.636, 2.402, 19.539], [0.282, 2.527, 18.006], [4.031, 2.409, 21.883], [1.304, 9.408, 21.681], [8.954, 4.158, 23.69], [5.14, 0.657, 22.165], [8.856, 7.962, 16.445], [6.699, 5.879, 19.526], [1.262, 4.16, 23.645], [7.488, 10.567, 13.474], [9.279, 5.91, 21.881], [4.044, 3.762, 15.964], [0.543, 8.075, 14.035], [2.874, 4.838, 13.892], [5.468, 2.379, 17.959], [4.248, 2.772, 10.036], [7.816, 4.196, 19.884], [1.937, 7.956, 15.679], [2.829, 5.911, 17.741], [4.724, 3.606, 12.457], [0.157, 6.299, 14.69], [4.134, 7.526, 18.382], [10.157, 2.745, 15.618], [3.742, 0.303, 16.198], [1.361, 5.967, 16.162], [7.37, 9.866, 15.949], [8.23, 5.884, 14.952], [5.326, 1.21, 13.065], [2.957, 2.313, 18.002]]}, "run_times": ["melt and quench of 2 cells with the learned potential PET-MAD, 64 runs (162 atoms): 1,989 to 7,762 s each on 4 vCPUs (AMD EPYC, Intel Xeon).", "r²SCAN relaxation, 128 runs (162 atoms): 109 to 644 s each on 16 vCPUs (AMD EPYC, Intel Xeon).", "HSE06 single point, 4 runs (162 atoms): 524 to 730 s each on 16 vCPUs (AMD EPYC)."]}